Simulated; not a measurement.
{"material": "monolayer SnSe₂ on TaN(110)", "family": "contacts to monolayer semiconductors", "design": {"channel": "SnSe2", "contact": "TaN", "face": "(110)"}, "system": "monolayer SnSe₂ on TaN(110)", "channel": "SnSe₂", "contact": "TaN", "contact_structure": "rock salt", "contact_face": "(110)", "method": "One unstrained sheet on a slab of the contact, relaxed in r²SCAN+rVV10 by our DFT code, with 0.1 eV of Gaussian smearing, from a structure that the learned potential PET-MAD had chosen and relaxed. The free sheet's HSE06 band edges, with spin–orbit shifts from r²SCAN in VASP, are placed by the electrostatic potential at the sheet's innermost atoms. The values are the cells' weighted mean.", "check_against_measurements": {"summary": "Against published spectra of 18 monolayers on clean conductors (such as those of Bruix et al.), hole barriers were 0.20 eV off (root mean square, and 0.64 at worst), and the change from one channel to another 0.13 eV off, while three monolayer transistors' electron barriers (Xing et al. and Liu et al.) were 0.16 to 0.63 eV under the calculated ones. The change from one contact to another is much less sure: in those spectra it was 0.23 eV off, no better than predicting no change (0.20), and in devices, mostly of thicker flakes that were calculated as one sheet, it was 0.34 eV off against 0.42, a gain that rests on one laboratory's series, with only 5 of 14 large calculated changes measured at half their size or more. One more measured contact gave no result, as its relaxation didn't settle. A later comparison, with one spectrum each of MoSSe, WSSe, PtTe₂, phosphorene, arsenene and PbI₂ (such as that of Sakano et al.), was worse: their hole barriers were 0.38 eV off (0.73 for phosphorene), and a change of channel 0.41 eV, against 0.73 for predicting none. Beyond those, only the dichalcogenides of Mo and W, PtSe₂, InSe and GaSe were compared. The other properties, the metallic compounds and most of the other contacts weren't.", "properties": {"electron barrier": {"bar": "missed, with an error of 0.23 eV in a change of contact in spectra, against 0.20 for predicting no change, though it met the bar in devices and, over all the spectra, for a change of channel", "least_change_taken_as_resolved": "0.45 eV"}, "hole barrier": {"bar": "missed, with an error of 0.23 eV in a change of contact in spectra, against 0.20 for predicting no change, though it met the bar in devices and, over all the spectra, for a change of channel", "least_change_taken_as_resolved": "0.45 eV"}}, "failed": {"a barrier's change between two contacts, against spectra": "an error in a change of 0.23 eV, against a bar of 0.40 and 0.20 for predicting no change, though it beat that against devices"}}, "limits": "This is an ideal, clean and static contact to an undoped sheet, unlike a metal that is evaporated straight onto one. The free sheet's edges are moved rigidly, which leaves out the contact's screening of the gap and the mixing of their states. Barriers read from transistors can be far lower. Only pure Fe, Co and Ni have spin, and no charge density wave is looked for, though a contact's free top layer can relax into one. The sheet can shift one thin slab's work function by up to about 0.3 eV.", "caution": "Some of these results are doubtful; see the notes after them.", "definitions": "The electron barrier is the sheet's conduction edge less the Fermi level, and the hole barrier the Fermi level less its valence edge. The spacing is between the two facing planes of atoms. The work of separation parts the two without letting either relax.", "free_sheet": {"structure": "1T", "lattice_A": [3.816, 3.816], "ionisation_energy_eV": 6.482, "electron_affinity_eV": 5.047}, "values": {"electron_barrier_eV": 0.063, "hole_barrier_eV": 1.372, "work_function_of_slab_underside_eV": 4.42, "vacuum_level_change_on_adding_sheet_eV": 0.718, "rigid_work_of_separation_J_per_m2": 5.972, "spacing_between_outer_planes_A": 2.213}, "cells": [{"contact_thickness": "6 planes", "contact_strains": [0.0383, -0.0263], "area_A2": 151.35, "weight": 0.5, "values": {"electron_barrier_eV": -0.129, "hole_barrier_eV": 1.564, "work_function_of_slab_underside_eV": 4.427, "vacuum_level_change_on_adding_sheet_eV": 0.523, "rigid_work_of_separation_J_per_m2": 5.989, "spacing_between_outer_planes_A": 2.244}, "largest_force_eV_per_A": 0.036, "structure_from_learned_potential": {"cell_A": [[0.0, 13.22, 0.0], [-11.449, -6.61, 0.0], [0.0, 0.0, 29.358]], "symbols": ["Sn", "Se", "Se", "Sn", "Se", "Se", "Sn", "Se", "Se", "Sn", "Se", "Se", "Sn", "Se", "Se", "Sn", "Se", "Se", "Sn", "Se", "Se", "Sn", "Se", "Se", "Sn", "Se", "Se", "Sn", "Se", "Se", "Sn", "Se", "Se", "Sn", "Se", "Se", "Ta", "Ta", "Ta", "Ta", "Ta", "Ta", "Ta", "Ta", "Ta", "Ta", "Ta", "N", "N", "N", "N", "N", "N", "N", "N", "N", "N", "N", "Ta", "Ta", "Ta", "Ta", "Ta", "Ta", "Ta", "Ta", "Ta", "Ta", "Ta", "N", "N", "N", "N", "N", "N", "N", "N", "N", "N", "N", "Ta", "Ta", "Ta", "Ta", "Ta", "Ta", "Ta", "Ta", "Ta", "Ta", "Ta", "N", "N", "N", "N", "N", "N", "N", "N", "N", "N", "N", "Ta", "Ta", "Ta", "Ta", "Ta", "Ta", "Ta", "Ta", "Ta", "Ta", "Ta", "N", "N", "N", "N", "N", "N", "N", "N", "N", "N", "N", "Ta", "Ta", "Ta", "Ta", "Ta", "Ta", "Ta", "Ta", "Ta", "Ta", "Ta", "N", "N", "N", "N", "N", "N", "N", "N", "N", "N", "N", "Ta", "Ta", "Ta", "Ta", "Ta", "Ta", "Ta", "Ta", "Ta", "Ta", "Ta", "N", "N", "N", "N", "N", "N", "N", "N", "N", "N", "N"], "positions_A": [[-13.753, -1.968, 20.159], [-14.13, 0.134, 21.84], [-11.412, 0.003, 16.765], [-10.272, -2.44, 20.766], [-10.066, 0.01, 21.459], [-9.27, -2.313, 16.756], [-12.228, 1.193, 20.255], [-12.129, 3.37, 21.838], [-8.255, 3.062, 16.739], [-13.669, 4.402, 19.779], [-14.186, 6.645, 21.294], [-12.712, 7.597, 16.727], [-8.48, 1.078, 19.393], [-8.228, 3.143, 21.166], [-6.323, 0.542, 16.733], [-10.327, 4.431, 20.125], [-10.008, 6.591, 21.843], [-10.321, 5.501, 16.732], [-12.009, 7.903, 20.973], [-12.245, 10.079, 22.358], [-11.199, 9.212, 18.853], [-4.231, 1.207, 19.206], [-4.457, 3.282, 20.958], [-3.078, 3.627, 16.755], [-6.449, 4.439, 19.522], [-6.356, 6.553, 21.208], [-5.194, 6.0, 16.73], [-8.428, 7.57, 19.733], [-7.97, 9.817, 21.232], [-7.177, 8.478, 16.742], [-4.296, 7.587, 19.8], [-4.484, 10.044, 20.891], [-2.125, 8.968, 16.768], [-6.358, 10.987, 19.152], [-6.285, 13.275, 20.6], [-4.08, 11.502, 16.756], [-0.032, -0.038, 14.822], [-2.098, 2.379, 14.836], [-5.214, -0.619, 14.825], [-8.359, -3.63, 14.859], [-1.062, 7.767, 14.868], [-4.187, 4.763, 14.839], [-7.33, 1.779, 14.81], [-10.432, -1.223, 14.832], [-3.136, 10.176, 14.85], [-6.266, 7.174, 14.82], [-9.395, 4.186, 14.848], [-4.673, 8.734, 14.5], [-6.755, -2.098, 14.488], [-9.884, -5.088, 14.527], [-1.562, 11.706, 14.493], [-5.709, 3.317, 14.501], [-8.844, 0.313, 14.507], [-0.517, 3.899, 14.53], [-3.659, 0.901, 14.495], [-7.793, 5.731, 14.494], [-10.911, 2.725, 14.514], [-2.582, 6.326, 14.506], [-8.843, 6.933, 13.113], [-10.921, -3.894, 13.115], [-2.608, -0.297, 13.103], [-5.72, 9.923, 13.11], [-9.875, 1.524, 13.112], [-1.545, 5.116, 13.116], [-4.676, 2.116, 13.108], [-7.802, -0.892, 13.111], [-0.51, 10.523, 13.11], [-3.628, 7.534, 13.113], [-6.748, 4.527, 13.11], [-2.059, 9.026, 13.313], [-4.156, -1.803, 13.303], [-7.283, 8.429, 13.308], [-10.39, 5.414, 13.305], [-3.105, 3.618, 13.297], [-6.235, 0.609, 13.299], [-9.356, -2.402, 13.309], [-1.035, 1.207, 13.302], [-5.177, 6.022, 13.3], [-8.312, 3.034, 13.293], [0.014, 6.633, 13.305], [-6.245, 7.211, 11.773], [-8.326, -3.605, 11.773], [0.0, 13.22, 11.773], [-3.122, 10.215, 11.773], [-7.285, 1.803, 11.773], [-10.408, -1.202, 11.773], [-2.082, 2.404, 11.773], [-5.204, -0.601, 11.773], [-9.367, 4.206, 11.773], [-1.041, 7.812, 11.773], [-4.163, 4.807, 11.773], [-10.928, 2.704, 11.492], [-1.561, 11.717, 11.492], [-4.684, 8.713, 11.492], [-7.806, 5.708, 11.492], [-0.52, 3.906, 11.492], [-3.643, 0.901, 11.492], [-6.765, -2.103, 11.492], [-9.887, -5.108, 11.492], [-2.602, 6.309, 11.492], [-5.724, 3.305, 11.492], [-8.847, 0.3, 11.492], [-3.643, 7.511, 10.024], [-5.724, -3.305, 10.024], [-8.847, 6.91, 10.024], [-0.52, 10.516, 10.024], [-4.684, 2.103, 10.024], [-7.806, -0.901, 10.024], [-10.928, -3.906, 10.024], [-2.602, -0.3, 10.024], [-6.765, 4.507, 10.024], [-9.887, 1.502, 10.024], [-1.561, 5.108, 10.024], [-8.326, 3.004, 10.115], [-10.408, 5.408, 10.115], [-2.082, 9.013, 10.115], [-5.204, 6.009, 10.115], [-9.367, -2.404, 10.115], [-1.041, 1.202, 10.115], [-4.163, -1.803, 10.115], [-7.285, 8.412, 10.115], [0.0, 6.61, 10.115], [-3.122, 3.605, 10.115], [-6.245, 0.601, 10.115], [-1.041, 7.812, 8.382], [-3.122, 10.215, 8.382], [-6.245, 7.211, 8.382], [-9.367, 4.206, 8.382], [-2.082, 2.404, 8.382], [-5.204, -0.601, 8.382], [-8.326, -3.605, 8.382], [0.0, 0.0, 8.382], [-4.163, 4.807, 8.382], [-7.285, 1.803, 8.382], [-10.408, -1.202, 8.382], [-5.724, 3.305, 8.564], [-7.806, 5.708, 8.564], [-10.928, 2.704, 8.564], [-2.602, 6.309, 8.564], [-6.765, -2.103, 8.564], [-9.887, -5.108, 8.564], [-1.561, 11.717, 8.564], [-4.684, 8.713, 8.564], [-8.847, 0.3, 8.564], [-0.52, 3.906, 8.564], [-3.643, 0.901, 8.564], [-9.887, 1.502, 7.164], [-0.52, 10.516, 7.164], [-3.643, 7.511, 7.164], [-6.765, 4.507, 7.164], [-10.928, -3.906, 7.164], [-2.602, -0.3, 7.164], [-5.724, -3.305, 7.164], [-8.847, 6.91, 7.164], [-1.561, 5.108, 7.164], [-4.684, 2.103, 7.164], [-7.806, -0.901, 7.164], [-3.122, 3.605, 7.0], [-5.204, 6.009, 7.0], [-8.326, 3.004, 7.0], [0.0, 6.61, 7.0], [-4.163, -1.803, 7.0], [-7.285, 8.412, 7.0], [-10.408, 5.408, 7.0], [-2.082, 9.013, 7.0], [-6.245, 0.601, 7.0], [-9.367, -2.404, 7.0], [-1.041, 1.202, 7.0]]}, "structure_after_dft": {"cell_A": [[0.0, 13.22, 0.0], [-11.449, -6.61, 0.0], [0.0, 0.0, 29.358]], "symbols": ["Sn", "Se", "Se", "Sn", "Se", "Se", "Sn", "Se", "Se", "Sn", "Se", "Se", "Sn", "Se", "Se", "Sn", "Se", "Se", "Sn", "Se", "Se", "Sn", "Se", "Se", "Sn", "Se", "Se", "Sn", "Se", "Se", "Sn", "Se", "Se", "Sn", "Se", "Se", "Ta", "Ta", "Ta", "Ta", "Ta", "Ta", "Ta", "Ta", "Ta", "Ta", "Ta", "N", "N", "N", "N", "N", "N", "N", "N", "N", "N", "N", "Ta", "Ta", "Ta", "Ta", "Ta", "Ta", "Ta", "Ta", "Ta", "Ta", "Ta", "N", "N", "N", "N", "N", "N", "N", "N", "N", "N", "N", "Ta", "Ta", "Ta", "Ta", "Ta", "Ta", "Ta", "Ta", "Ta", "Ta", "Ta", "N", "N", "N", "N", "N", "N", "N", "N", "N", "N", "N", "Ta", "Ta", "Ta", "Ta", "Ta", "Ta", "Ta", "Ta", "Ta", "Ta", "Ta", "N", "N", "N", "N", "N", "N", "N", "N", "N", "N", "N", "Ta", "Ta", "Ta", "Ta", "Ta", "Ta", "Ta", "Ta", "Ta", "Ta", "Ta", "N", "N", "N", "N", "N", "N", "N", "N", "N", "N", "N", "Ta", "Ta", "Ta", "Ta", "Ta", "Ta", "Ta", "Ta", "Ta", "Ta", "Ta", "N", "N", "N", "N", "N", "N", "N", "N", "N", "N", "N"], "positions_A": [[-13.389, -2.271, 20.43], [-13.713, -0.05, 21.929], [-11.378, -0.0, 16.75], [-9.768, -2.769, 20.77], [-9.674, -0.323, 21.462], [-9.152, -2.177, 16.743], [-11.865, 0.774, 20.156], [-11.708, 3.102, 21.456], [-8.2, 3.107, 16.758], [-13.166, 4.185, 19.31], [-13.716, 6.3, 21.076], [-12.67, 7.634, 16.705], [-8.057, 0.806, 19.435], [-7.762, 2.87, 21.227], [-6.214, 0.655, 16.727], [-9.74, 4.134, 19.938], [-9.591, 6.243, 21.73], [-10.28, 5.621, 16.762], [-11.562, 7.606, 20.868], [-11.67, 9.68, 22.434], [-10.819, 9.049, 18.826], [-3.85, 1.133, 19.273], [-4.02, 2.949, 21.348], [-2.9, 3.781, 16.783], [-5.854, 3.969, 19.598], [-5.872, 6.275, 20.988], [-5.24, 6.017, 16.717], [-8.001, 7.244, 19.582], [-7.454, 9.496, 21.065], [-7.148, 8.487, 16.718], [-3.717, 7.116, 19.569], [-3.996, 9.702, 20.321], [-2.192, 8.923, 16.742], [-5.981, 10.803, 18.761], [-5.822, 12.939, 20.506], [-3.89, 11.651, 16.709], [-0.002, 0.021, 14.734], [-2.05, 2.43, 14.844], [-5.191, -0.521, 14.808], [-8.299, -3.554, 14.893], [-0.999, 7.786, 14.904], [-4.103, 4.829, 14.888], [-7.251, 1.826, 14.756], [-10.37, -1.155, 14.739], [-3.078, 10.213, 14.758], [-6.199, 7.249, 14.712], [-9.313, 4.319, 14.953], [-4.611, 8.792, 14.537], [-6.66, -2.013, 14.515], [-9.787, -4.987, 14.523], [-1.481, 11.775, 14.518], [-5.614, 3.415, 14.519], [-8.764, 0.402, 14.53], [-0.427, 3.977, 14.529], [-3.563, 1.003, 14.493], [-7.745, 5.768, 14.523], [-10.827, 2.814, 14.511], [-2.513, 6.404, 14.509], [-8.701, 7.046, 13.144], [-10.764, -3.742, 13.143], [-2.446, -0.16, 13.131], [-5.564, 10.052, 13.144], [-9.734, 1.658, 13.154], [-1.4, 5.241, 13.145], [-4.512, 2.28, 13.131], [-7.64, -0.738, 13.147], [-0.374, 10.649, 13.152], [-3.512, 7.662, 13.128], [-6.63, 4.64, 13.142], [-1.906, 9.124, 13.325], [-4.022, -1.629, 13.311], [-7.17, 8.609, 13.31], [-10.238, 5.532, 13.312], [-2.958, 3.78, 13.326], [-6.06, 0.772, 13.29], [-9.169, -2.264, 13.304], [-0.897, 1.387, 13.303], [-5.024, 6.113, 13.31], [-8.202, 3.186, 13.331], [0.141, 6.791, 13.302], [-6.245, 7.211, 11.823], [-8.326, -3.605, 11.823], [0.0, 13.22, 11.823], [-3.122, 10.215, 11.823], [-7.285, 1.803, 11.823], [-10.408, -1.202, 11.823], [-2.082, 2.404, 11.823], [-5.204, -0.601, 11.823], [-9.367, 4.206, 11.823], [-1.041, 7.812, 11.823], [-4.163, 4.807, 11.823], [-10.928, 2.704, 11.483], [-1.561, 11.717, 11.483], [-4.684, 8.713, 11.483], [-7.806, 5.708, 11.483], [-0.52, 3.906, 11.483], [-3.643, 0.901, 11.483], [-6.765, -2.103, 11.483], [-9.887, -5.108, 11.483], [-2.602, 6.309, 11.483], [-5.724, 3.305, 11.483], [-8.847, 0.3, 11.483], [-3.643, 7.511, 9.977], [-5.724, -3.305, 9.977], [-8.847, 6.91, 9.977], [-0.52, 10.516, 9.977], [-4.684, 2.103, 9.977], [-7.806, -0.901, 9.977], [-10.928, -3.906, 9.977], [-2.602, -0.3, 9.977], [-6.765, 4.507, 9.977], [-9.887, 1.502, 9.977], [-1.561, 5.108, 9.977], [-8.326, 3.004, 10.176], [-10.408, 5.408, 10.176], [-2.082, 9.013, 10.176], [-5.204, 6.009, 10.176], [-9.367, -2.404, 10.176], [-1.041, 1.202, 10.176], [-4.163, -1.803, 10.176], [-7.285, 8.412, 10.176], [0.0, 6.61, 10.176], [-3.122, 3.605, 10.176], [-6.245, 0.601, 10.176], [-1.041, 7.812, 8.507], [-3.122, 10.215, 8.507], [-6.245, 7.211, 8.507], [-9.367, 4.206, 8.507], [-2.082, 2.404, 8.507], [-5.204, -0.601, 8.507], [-8.326, -3.605, 8.507], [0.0, 0.0, 8.507], [-4.163, 4.807, 8.507], [-7.285, 1.803, 8.507], [-10.408, -1.202, 8.507], [-5.724, 3.305, 8.442], [-7.806, 5.708, 8.442], [-10.928, 2.704, 8.442], [-2.602, 6.309, 8.442], [-6.765, -2.103, 8.442], [-9.887, -5.108, 8.442], [-1.561, 11.717, 8.442], [-4.684, 8.713, 8.442], [-8.847, 0.3, 8.442], [-0.52, 3.906, 8.442], [-3.643, 0.901, 8.442], [-9.887, 1.502, 7.172], [-0.52, 10.516, 7.172], [-3.643, 7.511, 7.172], [-6.765, 4.507, 7.172], [-10.928, -3.906, 7.172], [-2.602, -0.3, 7.172], [-5.724, -3.305, 7.172], [-8.847, 6.91, 7.172], [-1.561, 5.108, 7.172], [-4.684, 2.103, 7.172], [-7.806, -0.901, 7.172], [-3.122, 3.605, 7.062], [-5.204, 6.009, 7.062], [-8.326, 3.004, 7.062], [0.0, 6.61, 7.062], [-4.163, -1.803, 7.062], [-7.285, 8.412, 7.062], [-10.408, 5.408, 7.062], [-2.082, 9.013, 7.062], [-6.245, 0.601, 7.062], [-9.367, -2.404, 7.062], [-1.041, 1.202, 7.062]]}}, {"contact_thickness": "7 planes", "contact_strains": [0.0383, -0.0263], "area_A2": 151.35, "weight": 0.5, "values": {"electron_barrier_eV": 0.256, "hole_barrier_eV": 1.179, "work_function_of_slab_underside_eV": 4.412, "vacuum_level_change_on_adding_sheet_eV": 0.914, "rigid_work_of_separation_J_per_m2": 5.955, "spacing_between_outer_planes_A": 2.183}, "largest_force_eV_per_A": 0.038, "structure_from_learned_potential": {"cell_A": [[0.0, 13.22, 0.0], [-11.449, -6.61, 0.0], [0.0, 0.0, 30.823]], "symbols": ["Sn", "Se", "Se", "Sn", "Se", "Se", "Sn", "Se", "Se", "Sn", "Se", "Se", "Sn", "Se", "Se", "Sn", "Se", "Se", "Sn", "Se", "Se", "Sn", "Se", "Se", "Sn", "Se", "Se", "Sn", "Se", "Se", "Sn", "Se", "Se", "Sn", "Se", "Se", "Ta", "Ta", "Ta", "Ta", "Ta", "Ta", "Ta", "Ta", "Ta", "Ta", "Ta", "N", "N", "N", "N", "N", "N", "N", "N", "N", "N", "N", "Ta", "Ta", "Ta", "Ta", "Ta", "Ta", "Ta", "Ta", "Ta", "Ta", "Ta", "N", "N", "N", "N", "N", "N", "N", "N", "N", "N", "N", "Ta", "Ta", "Ta", "Ta", "Ta", "Ta", "Ta", "Ta", "Ta", "Ta", "Ta", "N", "N", "N", "N", "N", "N", "N", "N", "N", "N", "N", "Ta", "Ta", "Ta", "Ta", "Ta", "Ta", "Ta", "Ta", "Ta", "Ta", "Ta", "N", "N", "N", "N", "N", "N", "N", "N", "N", "N", "N", "Ta", "Ta", "Ta", "Ta", "Ta", "Ta", "Ta", "Ta", "Ta", "Ta", "Ta", "N", "N", "N", "N", "N", "N", "N", "N", "N", "N", "N", "Ta", "Ta", "Ta", "Ta", "Ta", "Ta", "Ta", "Ta", "Ta", "Ta", "Ta", "N", "N", "N", "N", "N", "N", "N", "N", "N", "N", "N", "Ta", "Ta", "Ta", "Ta", "Ta", "Ta", "Ta", "Ta", "Ta", "Ta", "Ta", "N", "N", "N", "N", "N", "N", "N", "N", "N", "N", "N"], "positions_A": [[-16.759, 1.194, 21.325], [-17.201, 3.507, 22.734], [-15.787, 4.608, 18.259], [-13.383, 1.241, 21.575], [-13.055, 3.405, 23.276], [-13.436, 2.482, 18.252], [-15.023, 4.751, 22.382], [-15.301, 6.888, 23.823], [-14.162, 6.119, 20.313], [-16.773, 8.087, 21.628], [-17.134, 10.154, 23.364], [-14.615, 10.233, 18.307], [-11.413, 4.452, 21.274], [-11.018, 6.631, 22.898], [-10.384, 5.475, 18.272], [-13.282, 7.623, 22.313], [-13.044, 10.069, 23.002], [-12.317, 7.874, 18.309], [-15.222, 11.222, 21.793], [-15.155, 13.425, 23.345], [-11.451, 13.251, 18.298], [-7.293, 4.484, 21.367], [-7.524, 6.893, 22.577], [-5.19, 5.93, 18.317], [-9.404, 7.781, 20.825], [-9.286, 10.148, 22.1], [-7.295, 8.47, 18.298], [-11.495, 11.132, 20.884], [-11.252, 13.226, 22.622], [-9.404, 10.762, 18.264], [-7.248, 11.258, 20.613], [-7.48, 13.325, 22.392], [-6.236, 13.813, 18.276], [-9.462, 14.528, 20.981], [-9.351, 16.601, 22.72], [-8.252, 16.232, 18.278], [0.04, 0.014, 16.218], [-2.057, 2.425, 16.552], [-5.293, -0.672, 16.368], [-8.37, -3.614, 16.232], [-1.119, 7.784, 16.319], [-4.156, 4.804, 16.216], [-7.202, 1.818, 16.305], [-10.394, -1.163, 16.446], [-3.066, 10.234, 16.356], [-6.215, 7.161, 16.546], [-9.372, 4.22, 16.481], [-4.739, 8.651, 16.09], [-6.767, -2.109, 16.165], [-9.878, -5.101, 16.186], [-1.59, 11.705, 16.184], [-5.727, 3.305, 16.177], [-8.884, 0.272, 16.119], [-0.534, 3.901, 16.09], [-3.568, 0.948, 16.114], [-7.778, 5.725, 16.084], [-10.858, 2.765, 16.098], [-2.588, 6.316, 16.204], [-8.881, 6.921, 14.774], [-10.88, -3.898, 14.768], [-2.547, -0.264, 14.796], [-5.749, 9.898, 14.762], [-9.876, 1.516, 14.769], [-1.604, 5.106, 14.77], [-4.681, 2.102, 14.806], [-7.776, -0.875, 14.766], [-0.51, 10.543, 14.78], [-3.621, 7.505, 14.79], [-6.699, 4.521, 14.756], [-2.073, 9.037, 14.688], [-4.158, -1.78, 14.703], [-7.262, 8.352, 14.701], [-10.357, 5.353, 14.69], [-3.078, 3.533, 14.692], [-6.214, 0.597, 14.686], [-9.386, -2.318, 14.686], [-1.052, 1.292, 14.7], [-5.231, 6.094, 14.698], [-8.322, 3.051, 14.711], [0.013, 6.584, 14.719], [-6.245, 7.211, 13.096], [-8.326, -3.605, 13.096], [0.0, 13.22, 13.096], [-3.122, 10.215, 13.096], [-7.285, 1.803, 13.096], [-10.408, -1.202, 13.096], [-2.082, 2.404, 13.096], [-5.204, -0.601, 13.096], [-9.367, 4.206, 13.096], [-1.041, 7.812, 13.096], [-4.163, 4.807, 13.096], [-10.928, 2.704, 13.258], [-1.561, 11.717, 13.258], [-4.684, 8.713, 13.258], [-7.806, 5.708, 13.258], [-0.52, 3.906, 13.258], [-3.643, 0.901, 13.258], [-6.765, -2.103, 13.258], [-9.887, -5.108, 13.258], [-2.602, 6.309, 13.258], [-5.724, 3.305, 13.258], [-8.847, 0.3, 13.258], [-3.643, 7.511, 11.796], [-5.724, -3.305, 11.796], [-8.847, 6.91, 11.796], [-0.52, 10.516, 11.796], [-4.684, 2.103, 11.796], [-7.806, -0.901, 11.796], [-10.928, -3.906, 11.796], [-2.602, -0.3, 11.796], [-6.765, 4.507, 11.796], [-9.887, 1.502, 11.796], [-1.561, 5.108, 11.796], [-8.326, 3.004, 11.492], [-10.408, 5.408, 11.492], [-2.082, 9.013, 11.492], [-5.204, 6.009, 11.492], [-9.367, -2.404, 11.492], [-1.041, 1.202, 11.492], [-4.163, -1.803, 11.492], [-7.285, 8.412, 11.492], [0.0, 6.61, 11.492], [-3.122, 3.605, 11.492], [-6.245, 0.601, 11.492], [-1.041, 7.812, 9.994], [-3.122, 10.215, 9.994], [-6.245, 7.211, 9.994], [-9.367, 4.206, 9.994], [-2.082, 2.404, 9.994], [-5.204, -0.601, 9.994], [-8.326, -3.605, 9.994], [0.0, 0.0, 9.994], [-4.163, 4.807, 9.994], [-7.285, 1.803, 9.994], [-10.408, -1.202, 9.994], [-5.724, 3.305, 10.129], [-7.806, 5.708, 10.129], [-10.928, 2.704, 10.129], [-2.602, 6.309, 10.129], [-6.765, -2.103, 10.129], [-9.887, -5.108, 10.129], [-1.561, 11.717, 10.129], [-4.684, 8.713, 10.129], [-8.847, 0.3, 10.129], [-0.52, 3.906, 10.129], [-3.643, 0.901, 10.129], [-9.887, 1.502, 8.39], [-0.52, 10.516, 8.39], [-3.643, 7.511, 8.39], [-6.765, 4.507, 8.39], [-10.928, -3.906, 8.39], [-2.602, -0.3, 8.39], [-5.724, -3.305, 8.39], [-8.847, 6.91, 8.39], [-1.561, 5.108, 8.39], [-4.684, 2.103, 8.39], [-7.806, -0.901, 8.39], [-3.122, 3.605, 8.552], [-5.204, 6.009, 8.552], [-8.326, 3.004, 8.552], [0.0, 6.61, 8.552], [-4.163, -1.803, 8.552], [-7.285, 8.412, 8.552], [-10.408, 5.408, 8.552], [-2.082, 9.013, 8.552], [-6.245, 0.601, 8.552], [-9.367, -2.404, 8.552], [-1.041, 1.202, 8.552], [-7.285, 1.803, 7.161], [-9.367, 4.206, 7.161], [-1.041, 7.812, 7.161], [-4.163, 4.807, 7.161], [-8.326, -3.605, 7.161], [0.0, 13.22, 7.161], [-3.122, 10.215, 7.161], [-6.245, 7.211, 7.161], [-10.408, -1.202, 7.161], [-2.082, 2.404, 7.161], [-5.204, -0.601, 7.161], [-0.52, 3.906, 7.0], [-2.602, 6.309, 7.0], [-5.724, 3.305, 7.0], [-8.847, 0.3, 7.0], [-1.561, 11.717, 7.0], [-4.684, 8.713, 7.0], [-7.806, 5.708, 7.0], [-10.928, 2.704, 7.0], [-3.643, 0.901, 7.0], [-6.765, -2.103, 7.0], [-9.887, -5.108, 7.0]]}, "structure_after_dft": {"cell_A": [[0.0, 13.22, 0.0], [-11.449, -6.61, 0.0], [0.0, 0.0, 30.823]], "symbols": ["Sn", "Se", "Se", "Sn", "Se", "Se", "Sn", "Se", "Se", "Sn", "Se", "Se", "Sn", "Se", "Se", "Sn", "Se", "Se", "Sn", "Se", "Se", "Sn", "Se", "Se", "Sn", "Se", "Se", "Sn", "Se", "Se", "Sn", "Se", "Se", "Sn", "Se", "Se", "Ta", "Ta", "Ta", "Ta", "Ta", "Ta", "Ta", "Ta", "Ta", "Ta", "Ta", "N", "N", "N", "N", "N", "N", "N", "N", "N", "N", "N", "Ta", "Ta", "Ta", "Ta", "Ta", "Ta", "Ta", "Ta", "Ta", "Ta", "Ta", "N", "N", "N", "N", "N", "N", "N", "N", "N", "N", "N", "Ta", "Ta", "Ta", "Ta", "Ta", "Ta", "Ta", "Ta", "Ta", "Ta", "Ta", "N", "N", "N", "N", "N", "N", "N", "N", "N", "N", "N", "Ta", "Ta", "Ta", "Ta", "Ta", "Ta", "Ta", "Ta", "Ta", "Ta", "Ta", "N", "N", "N", "N", "N", "N", "N", "N", "N", "N", "N", "Ta", "Ta", "Ta", "Ta", "Ta", "Ta", "Ta", "Ta", "Ta", "Ta", "Ta", "N", "N", "N", "N", "N", "N", "N", "N", "N", "N", "N", "Ta", "Ta", "Ta", "Ta", "Ta", "Ta", "Ta", "Ta", "Ta", "Ta", "Ta", "N", "N", "N", "N", "N", "N", "N", "N", "N", "N", "N", "Ta", "Ta", "Ta", "Ta", "Ta", "Ta", "Ta", "Ta", "Ta", "Ta", "Ta", "N", "N", "N", "N", "N", "N", "N", "N", "N", "N", "N"], "positions_A": [[-16.498, 1.211, 21.124], [-16.956, 3.402, 22.734], [-15.936, 4.472, 18.267], [-13.026, 1.166, 21.637], [-12.883, 3.399, 23.24], [-13.377, 2.486, 18.316], [-14.839, 4.707, 22.217], [-14.868, 6.843, 23.623], [-14.403, 5.72, 19.879], [-16.577, 8.054, 21.765], [-16.872, 10.165, 23.455], [-14.764, 10.108, 18.27], [-11.16, 4.38, 21.295], [-10.926, 6.686, 22.686], [-10.523, 5.424, 18.256], [-13.119, 7.851, 21.722], [-12.855, 10.057, 23.239], [-12.355, 7.936, 18.254], [-14.934, 11.142, 21.856], [-14.997, 13.452, 23.223], [-11.483, 13.234, 18.335], [-6.982, 4.295, 21.31], [-7.281, 6.806, 22.258], [-5.184, 5.95, 18.296], [-9.303, 7.804, 20.7], [-9.083, 10.006, 22.315], [-7.211, 8.516, 18.261], [-11.285, 11.168, 21.289], [-10.992, 13.264, 23.003], [-9.343, 10.812, 18.246], [-7.15, 11.298, 20.89], [-7.226, 13.29, 22.757], [-6.212, 13.878, 18.521], [-9.21, 14.356, 21.247], [-9.102, 16.608, 22.745], [-8.36, 16.215, 18.349], [0.138, 0.135, 16.172], [-2.082, 2.475, 16.492], [-5.344, -0.427, 16.515], [-8.451, -3.685, 16.187], [-1.195, 7.733, 16.261], [-4.015, 4.872, 16.193], [-7.196, 1.671, 16.484], [-10.485, -1.157, 16.516], [-3.042, 10.036, 16.412], [-6.198, 7.17, 16.53], [-9.364, 4.238, 16.542], [-4.744, 8.693, 16.078], [-6.698, -2.087, 16.064], [-9.868, -5.088, 16.322], [-1.641, 11.696, 16.069], [-5.82, 3.266, 16.051], [-8.911, 0.334, 16.08], [-0.516, 3.921, 16.079], [-3.603, 0.846, 16.1], [-7.799, 5.703, 16.067], [-10.834, 2.77, 16.054], [-2.598, 6.296, 16.339], [-8.904, 6.921, 14.818], [-10.853, -3.897, 14.792], [-2.615, -0.34, 14.724], [-5.727, 9.926, 14.695], [-9.891, 1.531, 14.679], [-1.659, 5.091, 14.796], [-4.748, 2.03, 14.898], [-7.735, -0.837, 14.911], [-0.55, 10.503, 14.885], [-3.57, 7.53, 14.862], [-6.77, 4.494, 14.698], [-2.058, 9.058, 14.638], [-4.173, -1.799, 14.744], [-7.258, 8.375, 14.714], [-10.399, 5.321, 14.688], [-3.154, 3.475, 14.668], [-6.248, 0.602, 14.663], [-9.359, -2.286, 14.706], [-1.071, 1.241, 14.698], [-5.219, 6.03, 14.716], [-8.312, 2.984, 14.736], [-0.006, 6.603, 14.711], [-6.245, 7.211, 13.113], [-8.326, -3.605, 13.113], [0.0, 13.22, 13.113], [-3.122, 10.215, 13.113], [-7.285, 1.803, 13.113], [-10.408, -1.202, 13.113], [-2.082, 2.404, 13.113], [-5.204, -0.601, 13.113], [-9.367, 4.206, 13.113], [-1.041, 7.812, 13.113], [-4.163, 4.807, 13.113], [-10.928, 2.704, 13.245], [-1.561, 11.717, 13.245], [-4.684, 8.713, 13.245], [-7.806, 5.708, 13.245], [-0.52, 3.906, 13.245], [-3.643, 0.901, 13.245], [-6.765, -2.103, 13.245], [-9.887, -5.108, 13.245], [-2.602, 6.309, 13.245], [-5.724, 3.305, 13.245], [-8.847, 0.3, 13.245], [-3.643, 7.511, 11.764], [-5.724, -3.305, 11.764], [-8.847, 6.91, 11.764], [-0.52, 10.516, 11.764], [-4.684, 2.103, 11.764], [-7.806, -0.901, 11.764], [-10.928, -3.906, 11.764], [-2.602, -0.3, 11.764], [-6.765, 4.507, 11.764], [-9.887, 1.502, 11.764], [-1.561, 5.108, 11.764], [-8.326, 3.004, 11.473], [-10.408, 5.408, 11.473], [-2.082, 9.013, 11.473], [-5.204, 6.009, 11.473], [-9.367, -2.404, 11.473], [-1.041, 1.202, 11.473], [-4.163, -1.803, 11.473], [-7.285, 8.412, 11.473], [0.0, 6.61, 11.473], [-3.122, 3.605, 11.473], [-6.245, 0.601, 11.473], [-1.041, 7.812, 9.948], [-3.122, 10.215, 9.948], [-6.245, 7.211, 9.948], [-9.367, 4.206, 9.948], [-2.082, 2.404, 9.948], [-5.204, -0.601, 9.948], [-8.326, -3.605, 9.948], [0.0, 0.0, 9.948], [-4.163, 4.807, 9.948], [-7.285, 1.803, 9.948], [-10.408, -1.202, 9.948], [-5.724, 3.305, 10.163], [-7.806, 5.708, 10.163], [-10.928, 2.704, 10.163], [-2.602, 6.309, 10.163], [-6.765, -2.103, 10.163], [-9.887, -5.108, 10.163], [-1.561, 11.717, 10.163], [-4.684, 8.713, 10.163], [-8.847, 0.3, 10.163], [-0.52, 3.906, 10.163], [-3.643, 0.901, 10.163], [-9.887, 1.502, 8.497], [-0.52, 10.516, 8.497], [-3.643, 7.511, 8.497], [-6.765, 4.507, 8.497], [-10.928, -3.906, 8.497], [-2.602, -0.3, 8.497], [-5.724, -3.305, 8.497], [-8.847, 6.91, 8.497], [-1.561, 5.108, 8.497], [-4.684, 2.103, 8.497], [-7.806, -0.901, 8.497], [-3.122, 3.605, 8.428], [-5.204, 6.009, 8.428], [-8.326, 3.004, 8.428], [0.0, 6.61, 8.428], [-4.163, -1.803, 8.428], [-7.285, 8.412, 8.428], [-10.408, 5.408, 8.428], [-2.082, 9.013, 8.428], [-6.245, 0.601, 8.428], [-9.367, -2.404, 8.428], [-1.041, 1.202, 8.428], [-7.285, 1.803, 7.143], [-9.367, 4.206, 7.143], [-1.041, 7.812, 7.143], [-4.163, 4.807, 7.143], [-8.326, -3.605, 7.143], [0.0, 13.22, 7.143], [-3.122, 10.215, 7.143], [-6.245, 7.211, 7.143], [-10.408, -1.202, 7.143], [-2.082, 2.404, 7.143], [-5.204, -0.601, 7.143], [-0.52, 3.906, 7.037], [-2.602, 6.309, 7.037], [-5.724, 3.305, 7.037], [-8.847, 0.3, 7.037], [-1.561, 11.717, 7.037], [-4.684, 8.713, 7.037], [-7.806, 5.708, 7.037], [-10.928, 2.704, 7.037], [-3.643, 0.901, 7.037], [-6.765, -2.103, 7.037], [-9.887, -5.108, 7.037]]}}], "notes_on_the_results": {"notes": ["in the first cell, the atoms of the sheet's lowest plane lie from 2.04 to 4.16 Å over the contact's top plane, and the barriers are means over places that differ by up to 0.67 eV", "in the second cell, the atoms of the sheet's lowest plane lie from 1.99 to 3.62 Å over the contact's top plane, and the barriers are means over places that differ by up to 0.65 eV", "in the slab's own method the sheet's conduction edge lies at −0.13 eV from the Fermi level, so with 0.1 eV of smearing electrons enter that band and hold the Fermi level there; the electron barrier uses HSE06's edge with its spin–orbit shift, which lies at +0.19 eV from that one", "a bond in the sheet has changed by over 10%, so the barriers only say where the free sheet's edges would lie"]}, "run_times": ["starting structure from the learned potential PET-MAD, 2 runs (168 to 190 atoms): 211 to 226 s each on 16 vCPUs (AMD EPYC).", "r²SCAN+rVV10 relaxation in our DFT code, 3 runs (168 to 190 atoms): 1,573 to 5,294 s each on 60 vCPUs (AMD EPYC, Intel Xeon).", "r²SCAN+rVV10 single point in our DFT code, 2 runs (168 to 190 atoms): 316 to 437 s each on 60 vCPUs (AMD EPYC, Intel Xeon).", "r²SCAN+rVV10 single points on the whole and its two parts in our DFT code, 2 runs (168 to 190 atoms): 438 to 501 s each on 60 vCPUs (AMD EPYC)."]}